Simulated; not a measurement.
{"series": "Single impacts of H at 5 eV on bare Si(100), with buckled dimers (p(2×2)), after adding 13.5 F per nm², along the normal", "what_changes": "the aim", "about": "These values are gathered from the members' own records, and the series may have further members that aren't given here. A pair of members is compared in the methods that have both. The methods disagree on it if two put it in opposite orders, each by more than any stated margin, and it's otherwise too close to tell if one is within that margin. Signs are counted likewise. A percentage is null where the mean size is within the margin. Agreement between methods doesn't show that they're right.", "quantities": [{"quantity": "the share of its energy that the projectile takes away, in %", "methods_and_checks": ["Each value is from one trajectory of a neutral atom into a slab at rest, by Born–Oppenheimer dynamics in VASP in the functional that is named. It hasn't been checked against measurements. The periodic cells are small, which can change what leaves and the damage. Such cells were tested against much larger ones with Ar, on a learned potential. Where either cell lost an atom off its top, both lost as many in about 70%. The counts of broken bonds differed by 28% of their mean. Bonds are judged by distance."], "members": [{"member": "a point 0.1 Å from the highest Si atom", "note": "In r²SCAN: The H is reflected, and keeps 4.46 eV (89.2% of its energy). Nothing else leaves within 85 fs. No bond is left broken or new.", "r²SCAN": 89.2}, {"member": "point 1 of an evenly scattered sequence", "note": "Nothing else leaves within 126 fs. No bond is left broken or new. Its own record lists a doubt."}]}, {"quantity": "the projectile's greatest depth beneath the host's highest atom, in Å", "methods_and_checks": ["Each value is from one trajectory of a neutral atom into a slab at rest, by Born–Oppenheimer dynamics in VASP in the functional that is named. It hasn't been checked against measurements."], "members": [{"member": "a point 0.1 Å from the highest Si atom", "r²SCAN": -1.1}, {"member": "point 1 of an evenly scattered sequence", "note": "Its own record lists a doubt.", "r²SCAN": 1.57}]}, {"quantity": "the greatest kinetic energy of any of the slab's atoms, in eV", "methods_and_checks": ["Each value is from one trajectory of a neutral atom into a slab at rest, by Born–Oppenheimer dynamics in VASP in the functional that is named. It hasn't been checked against measurements."], "members": [{"member": "a point 0.1 Å from the highest Si atom", "r²SCAN": 0.24}, {"member": "point 1 of an evenly scattered sequence", "note": "Its own record lists a doubt.", "r²SCAN": 0.35}]}, {"quantity": "the potential energy at the step with the greatest force on the projectile, in eV", "methods_and_checks": ["Single points in VASP on structures from one r²SCAN trajectory for each member, counted from the slab at rest and the projectile far away. All the methods share those structures, and what an impact leaves is partly chance, so their agreement doesn't make a jump between members a trend. No such energy has been checked against a measurement."], "members": [{"member": "a point 0.1 Å from the highest Si atom", "r²SCAN": 4.17, "r²SCAN+rVV10": 4.14, "PBEsol": 3.97, "RPBE": 4.3}, {"member": "point 1 of an evenly scattered sequence", "note": "Its own record lists a doubt.", "r²SCAN": 3.11, "r²SCAN+rVV10": 3.05, "PBEsol": 2.7, "RPBE": 3.17}], "agreement": {"margin": 0.2, "all methods": {"on_each_member's_sign": {"agree": 2, "disagree": 0}, "on_each_pair's_order": {"agree": 1, "disagree": 0}}, "r²SCAN+rVV10 against r²SCAN": {"on_each_member's_sign": {"agree": 2, "disagree": 0}, "on_each_pair's_order": {"agree": 1, "disagree": 0}, "mean_difference": -0.045, "mean_absolute_difference_as_percent_of_the_mean_size": 1.2, "mean_absolute_difference_in_changes_between_members_as_percent_of_their_mean_size": 2.8}, "PBEsol against r²SCAN": {"on_each_member's_sign": {"agree": 2, "disagree": 0}, "on_each_pair's_order": {"agree": 1, "disagree": 0}, "mean_difference": -0.305, "mean_absolute_difference_as_percent_of_the_mean_size": 8.4, "mean_absolute_difference_in_changes_between_members_as_percent_of_their_mean_size": 19.8}, "RPBE against r²SCAN": {"on_each_member's_sign": {"agree": 2, "disagree": 0}, "on_each_pair's_order": {"agree": 1, "disagree": 0}, "mean_difference": 0.095, "mean_absolute_difference_as_percent_of_the_mean_size": 2.6, "mean_absolute_difference_in_changes_between_members_as_percent_of_their_mean_size": 6.6}}}]}